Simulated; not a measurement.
{"series": "Reductive elimination of H–X from NbHX4, in the gas", "what_changes": "the ligand X", "about": "These values are gathered from the members' own records, and the series may have further members that aren't given here. A pair of members is compared in the methods that have both. The methods disagree on it if two put it in opposite orders, each by more than any stated margin, and it's otherwise too close to tell if one is within that margin. Signs are counted likewise. A percentage is null where the mean size is within the margin. Agreement between methods doesn't show that they're right.", "quantities": [{"quantity": "the reaction's enthalpy at 298 K, in kJ/mol", "methods_and_checks": ["Single points, in Gaussian bases, on PBE0-D3(BJ) structures, with shared vibrational and spin–orbit terms. CCSD(T) is in a triple-zeta basis, with MP2's correction to quadruple zeta. A member may never have been made. The check that follows covers only the members that are marked as within it. On 16 measured enthalpies of reductive elimination (of H2, CH4, SiH4 or a halogen, mostly from groups 13 and 14), ωB97M-V is off by a mean of 11 kJ/mol (3.7%), and passes the marks that were set beforehand."], "members": [{"member": "NbHF4 (X = F)", "note": "In ωB97M-V the broken-symmetry singlet (a mixture of spins, with ⟨S²⟩ = 0.54 in ωB97M-V) of NbF3 is only 6 kJ/mol higher, which is too little to be sure of its spin.", "ωB97M-V": 218.4, "PBE0-D3(BJ)": 216.1, "r²SCAN-D4": 249.6, "ωB97M(2)": 222.2, "CCSD(T)": 218.3}, {"member": "NbHCl4 (X = Cl)", "note": "In ωB97M-V, the saddle is a mixture of spins (⟨S²⟩ is 0.67, against 0.00 for a pure singlet), and its energy isn't corrected for that.", "ωB97M-V": 145.9, "PBE0-D3(BJ)": 161.3, "r²SCAN-D4": 184.0, "ωB97M(2)": 159.4, "CCSD(T)": 160.7}, {"member": "NbH(NMe2)4 (X = NMe2, dimethylamido)", "ωB97M-V": 162.0, "PBE0-D3(BJ)": 157.7, "r²SCAN-D4": 171.2, "ωB97M(2)": 175.6, "CCSD(T)": 179.8}, {"member": "NbH(OEt)4 (X = OEt, ethoxo)", "ωB97M-V": 199.6, "PBE0-D3(BJ)": 218.4, "r²SCAN-D4": 248.4, "ωB97M(2)": 206.7, "CCSD(T)": 207.6}], "agreement": {"margin": 4.0, "all methods": {"on_each_member's_sign": {"agree": 4, "disagree": 0}, "on_each_pair's_order": {"agree": 4, "disagree": 1, "too_close_to_tell": 1}}, "PBE0-D3(BJ) against ωB97M-V": {"on_each_member's_sign": {"agree": 4, "disagree": 0}, "on_each_pair's_order": {"agree": 4, "disagree": 0, "too_close_to_tell": 2}, "mean_difference": 6.9, "mean_absolute_difference_as_percent_of_the_mean_size": 5.6, "mean_absolute_difference_in_changes_between_members_as_percent_of_their_mean_size": 34.1}, "r²SCAN-D4 against ωB97M-V": {"on_each_member's_sign": {"agree": 4, "disagree": 0}, "on_each_pair's_order": {"agree": 4, "disagree": 1, "too_close_to_tell": 1}, "mean_difference": 31.8, "mean_absolute_difference_as_percent_of_the_mean_size": 17.5, "mean_absolute_difference_in_changes_between_members_as_percent_of_their_mean_size": 49.3}, "ωB97M(2) against ωB97M-V": {"on_each_member's_sign": {"agree": 4, "disagree": 0}, "on_each_pair's_order": {"agree": 6, "disagree": 0}, "mean_difference": 9.5, "mean_absolute_difference_as_percent_of_the_mean_size": 5.2, "mean_absolute_difference_in_changes_between_members_as_percent_of_their_mean_size": 14.0}, "CCSD(T) against ωB97M-V": {"on_each_member's_sign": {"agree": 4, "disagree": 0}, "on_each_pair's_order": {"agree": 6, "disagree": 0}, "mean_difference": 10.1, "mean_absolute_difference_as_percent_of_the_mean_size": 5.6, "mean_absolute_difference_in_changes_between_members_as_percent_of_their_mean_size": 23.7}}}, {"quantity": "the saddle point's enthalpy over the separate reactants at 298 K, in kJ/mol", "methods_and_checks": ["Single points, in Gaussian bases, on PBE0-D3(BJ) structures, with shared vibrational and spin–orbit terms. CCSD(T) is in a triple-zeta basis, with MP2's correction to quadruple zeta. A member may never have been made. The check that follows covers only the members that are marked as within it. A check on 9 measured activation energies (of β-hydride elimination from alkyls of B, Al and Ga, and of the decay of SiH4, Si2H6 and GeH4) missed its marks, as only 5 gave a saddle in PBE0. With ωB97M-V added for such saddles, 9 of the same cases give one, and ωB97M-V is off by a mean of 10 kJ/mol (6.3%), and most on Si2H6, whose saddle lies under its products. Its changes between like molecules are 83% off, and too few are clear for a verdict."], "members": [{"member": "NbHF4 (X = F)", "note": "The saddle is a singlet, and leads to products of that spin or to their complex. Reaching the triplet product needs a change of spin, and a saddle in that spin may lie lower. In ωB97M-V the broken-symmetry singlet (a mixture of spins, with ⟨S²⟩ = 0.54 in ωB97M-V) of NbF3 is only 6 kJ/mol higher, which is too little to be sure of its spin.", "ωB97M-V": 218.5, "PBE0-D3(BJ)": 225.8, "r²SCAN-D4": 238.9, "ωB97M(2)": 223.3, "CCSD(T)": 221.1}, {"member": "NbHCl4 (X = Cl)", "note": "PBE0-D3(BJ) gave no saddle here that could be followed down to both sides, so for this barrier the structures and vibrations of the saddle and the reactants are ωB97M-V's. The saddle is a singlet, and leads to products of that spin or to their complex. Reaching the triplet product needs a change of spin, and a saddle in that spin may lie lower. In ωB97M-V, the saddle is a mixture of spins (⟨S²⟩ is 0.67, against 0.00 for a pure singlet), and its energy isn't corrected for that.", "ωB97M-V": 160.7, "PBE0-D3(BJ)": 172.3, "r²SCAN-D4": 186.5, "ωB97M(2)": 176.4, "CCSD(T)": 185.2}, {"member": "NbH(NMe2)4 (X = NMe2, dimethylamido)", "note": "The saddle is a singlet, and leads to products of that spin or to their complex. Reaching the triplet product needs a change of spin, and a saddle in that spin may lie lower. In enthalpy the saddle lies below the separate products, so parting those takes more than this barrier.", "ωB97M-V": 152.1, "PBE0-D3(BJ)": 146.0, "r²SCAN-D4": 150.4, "ωB97M(2)": 153.9, "CCSD(T)": 151.0}, {"member": "NbH(OEt)4 (X = OEt, ethoxo)", "note": "In enthalpy the saddle lies below the separate products, so parting those takes more than this barrier.", "ωB97M-V": 198.1, "PBE0-D3(BJ)": 197.5, "r²SCAN-D4": 203.8, "ωB97M(2)": 200.5, "CCSD(T)": 195.8}], "agreement": {"margin": 4.0, "all methods": {"on_each_member's_sign": {"agree": 4, "disagree": 0}, "on_each_pair's_order": {"agree": 6, "disagree": 0}}, "PBE0-D3(BJ) against ωB97M-V": {"on_each_member's_sign": {"agree": 4, "disagree": 0}, "on_each_pair's_order": {"agree": 6, "disagree": 0}, "mean_difference": 3.05, "mean_absolute_difference_as_percent_of_the_mean_size": 3.5, "mean_absolute_difference_in_changes_between_members_as_percent_of_their_mean_size": 25.8}, "r²SCAN-D4 against ωB97M-V": {"on_each_member's_sign": {"agree": 4, "disagree": 0}, "on_each_pair's_order": {"agree": 6, "disagree": 0}, "mean_difference": 12.6, "mean_absolute_difference_as_percent_of_the_mean_size": 7.3, "mean_absolute_difference_in_changes_between_members_as_percent_of_their_mean_size": 41.1}, "ωB97M(2) against ωB97M-V": {"on_each_member's_sign": {"agree": 4, "disagree": 0}, "on_each_pair's_order": {"agree": 6, "disagree": 0}, "mean_difference": 6.18, "mean_absolute_difference_as_percent_of_the_mean_size": 3.4, "mean_absolute_difference_in_changes_between_members_as_percent_of_their_mean_size": 18.6}, "CCSD(T) against ωB97M-V": {"on_each_member's_sign": {"agree": 4, "disagree": 0}, "on_each_pair's_order": {"agree": 6, "disagree": 0}, "mean_difference": 5.93, "mean_absolute_difference_as_percent_of_the_mean_size": 4.2, "mean_absolute_difference_in_changes_between_members_as_percent_of_their_mean_size": 35.5}}}]}